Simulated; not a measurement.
{"title": "CF₄ breaking its C–F bond, on bare Cu(110)", "sort": "an etchant's dissociation", "process": "chemical etching, by neutral molecules or atoms in a vacuum, with no ions, light or solvent", "equation": "the surface + CF₄(g) → CF₃ (on 2 Cu) + F (on 2 Cu)", "notation": "A star marks an atom that is bound to the rest of the solid, a dot a dangling bond, and (g) one molecule or atom in the gas.", "surface": "bare Cu(110).", "molecules": ["CF₄, carbon tetrafluoride"], "series": [{"series": "A molecule breaks one of its bonds on a bare surface (the surface: bare Cu(110))", "what_changes": "the etchant", "here": "CF₄"}, {"series": "A molecule breaks one of its bonds on a bare surface (the etchant: CF₄)", "what_changes": "the surface and its site", "here": "bare Cu(110)"}], "method": {"slab": "The slab was cut from the bulk crystal, with 6 atomic layers. The lowest 2 are held at the bulk's places. For this record DFT relaxed all but the 24 held atoms of the slab's 72 (Cu₇₂), in a periodic cell of 10.07 by 10.68 Å at 90° (1.08 nm²) that is 25 Å high.", "dft": "Plane-wave PAW DFT, with a cutoff of 570 eV (around which the plane waves fade out), a 4×4 mesh of k-points shifted from Γ by 0.5 and 0.5 of a step, Gaussian smearing of 0.2 eV and a dipole correction. Each gas is one molecule in a box, at the same cutoff. Structures were converged on r²SCAN+rVV10's own forces, to 0.03 eV/Å unless a doubt says otherwise, by our optimiser, in which a learned potential only chooses the next point. Each energy is then a single point with a search for lower electronic states, magnetic ones included. The values in rev-vdW-DF2 and RPBE are such single points on r²SCAN+rVV10's structures, and not those methods' own minima or saddles. RPBE has no dispersion term, so can put a state that dispersion binds, as it does a large adsorbed molecule, far too high.", "search": "Paths were searched with the potential PET-MAD (PET-MAD-S 1.6, learned from r²SCAN without spin), with D3(BJ) added. From 8 choices of reacting atoms it relaxed 112 poses with the bonds half made, tried to climb from 19 of them to saddles, and drove the bonds from 10 other starts, and found 20 paths, repeats included. The choices were of these sorts: with only F drawn to Cu; with F drawn to Cu and C to Cu. 2 of the lowest paths were then tried in DFT. The record gives one that runs downhill from the gas if there is one, and otherwise the lowest, preferring those without side reactions. Each saddle has a negative curvature in DFT, and was followed down on both sides. A lower path, or another reaction altogether, may exist. Any barrier between the gas and the path's start wasn't searched for in DFT. Beside those counts, a second search from 40 new starts, with another learned potential, offered DFT no further path. The lowest product was sought from poses of the whole gas, and then by 392 relaxations in another learned potential, with the fragments set down at random sites or as in like cases' products. DFT relaxed 5 of the forms that those searches gave. The times that are listed leave out those searches' runs on the potentials.", "zero_point_terms": "They are harmonic, from the vibrations of 6 atoms at and around the reacting bonds, with all the others held.", "warnings": "The optimiser's points go through the program's interface for dynamics, which can warn of a trajectory's energy whenever the search jumps to an unrelated structure. A real change of electronic state at a given structure shows against its single point, and is then listed as a doubt."}, "known_errors": ["This sort of step hasn't been checked against measurements. Where 17 saddles from the same search were set against experiments, mostly for small molecules on silicon and metals, r²SCAN+rVV10's energy from the gas was off by 0.38 eV on average (70% of their mean size), and too low in 16. In a related check of 14 measured bonds of H, O, Cl and I atoms to metals, r²SCAN+rVV10 overbound by a mean 12% (28% in the four with a halogen), where RPBE erred by 5%.", "In a random 44 steps with a whole barrier, a harder search from another seed moved that by a mean 0.04 eV (3%), and lowered no highest saddle by over 0.05 eV, but in two it found only a barrier 0.3 or 0.5 eV (5 or 48%) higher. Of eight with a partial or stray path, it lowered one by 1.05 eV (75% of those barriers' mean). Of 11 with no barrier, it gave a saddle in one. ", "Energies are electronic ones, extrapolated to no smearing, with no zero-point, thermal or entropy terms and no spin–orbit coupling. They hold for this slab and coverage, and the slab's size wasn't varied for this case."], "reacting_bonds": {"mechanism_searched": "One C–F bond parts. The halves were drawn towards open atoms of the surface, but are free to end anywhere, or to part further.", "site_and_mechanism": "with only F drawn to Cu", "bonds_to_break": ["F74–C73"], "pairs_that_the_search_drew_together": ["Cu61–F74"]}, "outcome": "Two saddles were found on the path.", "values": [{"quantity": "barrier", "definition": "The energy of saddle 1 less that of intermediate 1. It's the path's largest rise from a minimum to a later saddle.", "eV": {"r²SCAN+rVV10": 1.52, "rev-vdW-DF2": 1.48, "RPBE": 1.61}, "agreement": "The slab's 2 methods with dispersion span 0.04 eV, or 3% of r²SCAN+rVV10's value.", "zero_point_term_to_add_eV": {"r²SCAN+rVV10": -0.09}}, {"quantity": "saddle's energy from the gas", "definition": "The energy of saddle 1 less that of the reactants apart. It's negative where the saddle lies below the gas's level.", "eV": {"r²SCAN+rVV10": 1.3, "rev-vdW-DF2": 1.37, "RPBE": 1.78}, "agreement": "The slab's 2 methods with dispersion agree on the sign, and span 0.07 eV, or 5% of r²SCAN+rVV10's value. RPBE, without dispersion, has the same sign as r²SCAN+rVV10.", "zero_point_term_to_add_eV": {"r²SCAN+rVV10": -0.09}}, {"quantity": "reverse barrier", "definition": "The energy of saddle 1 less that of intermediate 2. It's the largest such rise on the way back from the path's end.", "eV": {"r²SCAN+rVV10": 2.12, "rev-vdW-DF2": 1.8, "RPBE": 1.57}, "agreement": "The slab's 2 methods with dispersion span 0.32 eV, or 15% of r²SCAN+rVV10's value.", "zero_point_term_to_add_eV": {"r²SCAN+rVV10": 0.0}}, {"quantity": "largest rise", "definition": "Each method's own largest rise from one state to a later one, between the reactants and the products, among the states that it calculated. In r²SCAN+rVV10 it's from intermediate 1 to saddle 1.", "eV": {"r²SCAN+rVV10": 1.52, "rev-vdW-DF2": 1.48, "RPBE": 1.78}, "agreement": "The slab's 2 methods with dispersion span 0.04 eV, or 3% of r²SCAN+rVV10's value.", "zero_point_term_to_add_eV": {"r²SCAN+rVV10": -0.09}}, {"quantity": "adsorption energy", "definition": "The energy of intermediate 1 less that of the reactants apart. It's negative where the gas binds, before it reacts. Only places near the reacting sites were searched.", "eV": {"r²SCAN+rVV10": -0.22, "rev-vdW-DF2": -0.11, "RPBE": 0.17}, "agreement": "The slab's 2 methods with dispersion agree on the sign, and span 0.11 eV, or 50% of r²SCAN+rVV10's value. RPBE, without dispersion, has the opposite sign to r²SCAN+rVV10.", "zero_point_term_to_add_eV": {"r²SCAN+rVV10": 0.01}}, {"quantity": "reaction energy", "definition": "The energy of the path's end less that of the reactants apart. It's negative where the step releases energy. The product is the minimum in which this path ends, and may not be the lowest.", "eV": {"r²SCAN+rVV10": -0.81, "rev-vdW-DF2": -0.42, "RPBE": 0.21}, "agreement": "The slab's 2 methods with dispersion agree on the sign, and span 0.39 eV, or 48% of r²SCAN+rVV10's value. RPBE, without dispersion, has the opposite sign to r²SCAN+rVV10.", "zero_point_term_to_add_eV": {"r²SCAN+rVV10": -0.08}}], "rate_constants": {"about": "log₁₀ of rates in s⁻¹ over one saddle at one site, by harmonic transition-state theory. Each takes its method's energies, and r²SCAN+rVV10's quantum vibrations of the atoms that the zero-point terms cover, with those under 50 cm⁻¹ raised to that. The spread is that of the methods with dispersion. It isn't the whole error, since tunnelling, other paths, anharmonic motion and the other atoms' entropy are left out. None is given where a barrier is too low for the theory, or from a molecule that the method binds by under 3kT. They haven't been checked against measurements, and aren't rates of growth or etching.", "tables": [{"of": "From the gas over saddle 1. It's for a free site and an ideal gas at 1 Torr, and holds while adsorbed molecules mostly desorb again. None is given where they would mostly fill the site.", "rates": [{"celsius": 25, "log10_per_second": {"r²SCAN+rVV10": -18.2, "rev-vdW-DF2": -19.3, "RPBE": -26.3}, "spread_in_decades": 1.1}, {"celsius": 250, "log10_per_second": {"r²SCAN+rVV10": -8.6, "rev-vdW-DF2": -9.3, "RPBE": -13.2}, "spread_in_decades": 0.7}, {"celsius": 600, "log10_per_second": {"r²SCAN+rVV10": -3.3, "rev-vdW-DF2": -3.7, "RPBE": -6.1}, "spread_in_decades": 0.4}]}, {"of": "From intermediate 1 over saddle 1. The molecule can desorb instead, so this doesn't rank gases by how readily they react.", "rates": [{"celsius": 25, "log10_per_second": {"r²SCAN+rVV10": -11.5, "rev-vdW-DF2": -10.8, "RPBE": null}, "spread_in_decades": 0.7}, {"celsius": 250, "log10_per_second": {"r²SCAN+rVV10": -0.9, "rev-vdW-DF2": null, "RPBE": null}}]}, {"of": "Backwards from intermediate 2 over saddle 1.", "rates": [{"celsius": 25, "log10_per_second": {"r²SCAN+rVV10": -22.5, "rev-vdW-DF2": -17.1, "RPBE": -13.3}, "spread_in_decades": 5.4}, {"celsius": 250, "log10_per_second": {"r²SCAN+rVV10": -6.9, "rev-vdW-DF2": -3.8, "RPBE": -1.7}, "spread_in_decades": 3.1}, {"celsius": 600, "log10_per_second": {"r²SCAN+rVV10": 1.3, "rev-vdW-DF2": 3.2, "RPBE": 4.5}, "spread_in_decades": 1.9}]}]}, "notes": ["Where two minima follow each other on the path, the saddle between them wasn't located. They can differ in conformation or in bonding.", "A separate search over sites and conformers found no product of this equation alone that lies more than 0.05 eV below this path's.", "DFT's first search ran out of steps or time with its best path's top at +1.30 eV from the reactants apart in r²SCAN+rVV10. It then tried the proposed paths whose lower saddles it had converged but not followed. That gave a path whose saddles and end reach +1.31 eV, and whose end, which may be no minimum or may have reacted further, lies at -0.82 eV. It was less sound or not clearly better, so this record gives the first. The first's end lies at -0.81 eV."], "states": {"about": "All of these are r²SCAN+rVV10's, unless a key names another method. An atom's number is its place in the cell, and a bonded neighbour is any atom within about 1.3 times the sum of the covalent radii, which at a saddle can be a mere contact. Energies count from the surface before the step, with any arriving gas far away. An imaginary wavenumber is from DFT's curvature along a direction that the optimiser's model gave, so its size is a lower limit. Atoms' moments are Hirshfeld's. Where a molecule has no bound empty level, its LUMO is a state of its box. A d band's centre is taken from 10 eV below the Fermi level to 5 eV above. The dipole is the whole cell's, and is positive where its positive end is on top.", "in_order": [{"state": "the surface before the step", "is": "a minimum", "bonded_neighbours_Å": {"Cu61": "Cu41 2.45, Cu49 2.46, Cu50 2.46, Cu52 2.46, Cu53 2.46, Cu70 2.52, Cu64 2.52"}, "bader_charges_e": {"Cu61": -0.01}, "work_function_eV": 4.54, "d_band_centres_from_the_fermi_level_eV": {"Cu61": -2.46}, "dipole_e_Å": -0.02}, {"state": "the arriving gas", "is": "a molecule of CF₄", "lengths_Å": {"F74–C73": 1.32}, "bonded_neighbours_Å": {"C73": "F75 1.32, F74 1.32, F77 1.32, F76 1.32", "F74": "C73 1.32"}, "bader_charges_e": {"C73": 2.66, "F74": -0.66}, "homo_lumo_gap_eV": {"r²SCAN+rVV10": 10.81}}, {"state": "the path's start", "is": "a minimum", "energy_eV": -0.2, "lengths_Å": {"F74–C73": 1.32, "Cu61–F74": 5.5}}, {"state": "intermediate 1", "is": "a minimum", "energy_eV": -0.22, "lengths_Å": {"F74–C73": 1.32, "Cu61–F74": 3.38}, "bonded_neighbours_Å": {"Cu61": "Cu41 2.45, Cu50 2.46, Cu53 2.46, Cu49 2.46, Cu52 2.46, Cu70 2.52, Cu64 2.52", "C73": "F75 1.32, F74 1.32, F76 1.33, F77 1.33", "F74": "C73 1.32"}, "bader_charges_e": {"Cu61": 0.01, "C73": 2.65, "F74": -0.68, "sum over the atoms from the gas": -0.05}, "work_function_eV": 4.39, "dipole_e_Å": 0.07}, {"state": "saddle 1", "is": "a saddle", "energy_eV": 1.3, "lengths_Å": {"F74–C73": 1.96, "Cu61–F74": 2.04}, "imaginary_wavenumber_per_cm": 369, "bonded_neighbours_Å": {"Cu61": "F74 2.04, Cu50 2.46, Cu49 2.48, Cu41 2.48, Cu53 2.50, Cu70 2.51, Cu52 2.52, Cu64 2.56", "C73": "F75 1.30, F76 1.31, F77 1.31", "F74": "Cu64 2.04, Cu61 2.04"}, "bader_charges_e": {"Cu61": 0.21, "C73": 2.21, "F74": -0.66, "sum over the atoms from the gas": -0.46}, "moments_muB": {"cell": 0.55, "Cu61": -0.01, "C73": 0.34, "F74": 0.04}, "work_function_eV": 4.4, "dipole_e_Å": 0.05, "other_bonds_since_the_reactants": "Cu64–F74 formed"}, {"state": "intermediate 2", "is": "a minimum", "energy_eV": -0.82, "lengths_Å": {"F74–C73": 3.76, "Cu61–F74": 1.92}, "bonded_neighbours_Å": {"Cu61": "F74 1.92, Cu50 2.48, Cu49 2.48, Cu70 2.50, Cu41 2.50, Cu53 2.54, Cu52 2.54, Cu64 2.59", "C73": "F75 1.34, F77 1.36, F76 1.45, Cu66 1.95", "F74": "Cu64 1.92, Cu61 1.92"}, "bader_charges_e": {"Cu61": 0.28, "C73": 1.5, "F74": -0.7, "sum over the atoms from the gas": -1.22}, "work_function_eV": 5.33, "dipole_e_Å": -0.54, "other_bonds_since_the_reactants": "Cu63–F76, Cu64–F74 and Cu66–C73 formed"}, {"state": "saddle 2", "is": "a saddle", "energy_eV": -0.52, "lengths_Å": {"F74–C73": 3.62, "Cu61–F74": 1.92}, "imaginary_wavenumber_per_cm": 136, "bonded_neighbours_Å": {"Cu61": "F74 1.92, Cu50 2.48, Cu49 2.48, Cu70 2.49, Cu41 2.51, Cu52 2.54, Cu53 2.54, Cu64 2.59", "C73": "F77 1.36, F75 1.38, F76 1.38, Cu66 2.18, Cu63 2.18", "F74": "Cu64 1.92, Cu61 1.92"}, "bader_charges_e": {"Cu61": 0.29, "C73": 1.49, "F74": -0.71, "sum over the atoms from the gas": -1.23}, "work_function_eV": 5.28, "dipole_e_Å": -0.5, "other_bonds_since_the_reactants": "Cu63–C73, Cu64–F74 and Cu66–C73 formed"}, {"state": "intermediate 3", "is": "a minimum", "energy_eV": -0.82, "lengths_Å": {"F74–C73": 3.74, "Cu61–F74": 1.92}, "other_bonds_since_the_reactants": "Cu63–C73, Cu64–F74 and Cu66–F75 formed"}, {"state": "the path's end", "is": "a minimum", "energy_eV": -0.81, "lengths_Å": {"F74–C73": 4.15, "Cu61–F74": 1.92}, "bonded_neighbours_Å": {"Cu61": "F74 1.92, Cu50 2.48, Cu49 2.48, Cu70 2.50, Cu41 2.50, Cu52 2.54, Cu53 2.54, Cu64 2.59", "C73": "F75 1.34, F77 1.36, F76 1.46, Cu63 1.95", "F74": "Cu61 1.92, Cu64 1.92"}, "bader_charges_e": {"Cu61": 0.29, "C73": 1.49, "F74": -0.71, "sum over the atoms from the gas": -1.23}, "work_function_eV": 5.33, "dipole_e_Å": -0.54, "other_bonds_since_the_reactants": "Cu63–C73, Cu64–F74 and Cu72–F76 formed"}]}, "structures": {"about": "Positions in Å of the reacting groups and the atoms that hold them, with the vacuum along +z. The minima and saddles are r²SCAN+rVV10's. The slab is periodic in its plane, so two bonded atoms may be printed a cell apart.", "the path's start": "Cu41 7.55 0.00 9.77; Cu49 6.29 -1.78 11.08; Cu50 6.29 1.78 11.08; Cu52 8.81 -1.78 11.08; Cu53 8.81 1.78 11.08; Cu61 7.55 0.00 12.22; Cu63 7.55 -3.56 12.22; Cu64 10.07 0.00 12.22; Cu66 10.07 -3.56 12.22; Cu70 5.04 0.00 12.22; Cu72 5.03 -3.56 12.22; C73 8.85 3.07 15.67; F74 8.79 4.35 15.34; F75 8.84 2.96 16.99; F76 7.79 2.44 15.17; F77 9.96 2.53 15.19", "saddle 1": "Cu41 7.55 0.00 9.79; Cu49 6.30 -1.77 11.08; Cu50 6.29 1.78 11.08; Cu52 8.81 -1.79 11.04; Cu53 8.81 1.79 11.05; Cu61 7.53 0.01 12.27; Cu63 7.55 -3.56 12.20; Cu64 10.09 0.01 12.27; Cu66 10.07 -3.56 12.20; Cu70 5.03 0.00 12.21; Cu72 5.04 -3.56 12.21; C73 8.82 -1.38 15.37; F74 8.81 -0.15 13.85; F75 8.82 -0.66 16.46; F76 7.74 -2.10 15.25; F77 9.91 -2.09 15.24", "saddle 2": "Cu41 7.54 0.01 9.80; Cu49 6.30 -1.78 11.07; Cu50 6.29 1.77 11.07; Cu52 8.81 -1.76 11.01; Cu53 8.81 1.78 11.04; Cu61 7.51 0.00 12.30; Cu63 7.61 -3.56 12.26; Cu64 10.11 0.00 12.30; Cu66 10.00 -3.56 12.26; Cu70 5.02 -0.01 12.19; Cu72 5.04 -3.56 12.20; C73 8.81 -3.66 14.08; F74 8.81 -0.05 13.72; F75 9.89 -3.05 14.67; F76 7.72 -3.04 14.66; F77 8.80 -4.93 14.57", "the path's end": "Cu41 7.55 0.00 9.80; Cu49 6.30 -1.77 11.05; Cu50 6.29 1.77 11.07; Cu52 8.81 -1.78 11.02; Cu53 8.81 1.78 11.04; Cu61 7.51 0.00 12.30; Cu63 7.57 -3.56 12.25; Cu64 10.10 0.00 12.30; Cu66 10.07 -3.56 12.19; Cu70 5.02 0.00 12.19; Cu72 5.01 -3.56 12.25; C73 7.10 -3.76 14.13; F74 8.80 0.01 13.72; F75 7.58 -2.85 14.99; F76 5.66 -3.65 14.30; F77 7.37 -4.97 14.68"}, "run_times": ["search for the step's paths with the learned potential PET-MAD and D3(BJ) (77 atoms): 1,884 s on 16 vCPUs (AMD EPYC).", "starts for a second search with the learned potential PET-MAD and D3(BJ) (77 atoms): 299 s on 8 vCPUs (AMD EPYC).", "searches for saddles and their ends with a learned potential, and not DFT (77 atoms): 215 s on one shared H100.", "r²SCAN+rVV10 relaxation, with the learned potential PET-MAD choosing the steps, 8 runs (72 to 77 atoms): 205 to 1,059 s each on 16 vCPUs (AMD EPYC, AMD EPYC 9755, Intel Xeon, Intel Xeon 6975P-C, Intel Xeon Platinum 8488C).", "r²SCAN+rVV10 single point, with a search for lower electronic states, 11 runs (72 to 77 atoms): 944 to 1,744 s each on 16 vCPUs (AMD EPYC 9755, Intel Xeon, Intel Xeon 6975P-C, Intel Xeon Platinum 8488C).", "r²SCAN+rVV10 relaxation of a molecule in the DFT code, with the learned potential PET-MAD choosing the steps (5 atoms): 15 s on 8 vCPUs (AMD EPYC).", "r²SCAN+rVV10 single point of a molecule in the DFT code, with a search for lower electronic states (5 atoms): 16 s on 8 vCPUs (AMD EPYC).", "r²SCAN+rVV10 search for saddles and their ends in the DFT code, with the learned potential PET-MAD choosing the steps, 3 runs (77 atoms): 3,349 to 55,096 s each on 32 vCPUs (Intel Xeon, Intel Xeon 6975P-C).", "r²SCAN+rVV10 single point, with a search for lower electronic states, 19 runs (77 atoms): 584 to 1,693 s each on 32 vCPUs (AMD EPYC, AMD EPYC 9755, Intel Xeon, Intel Xeon 6975P-C, Intel Xeon Platinum 8259CL).", "r²SCAN+rVV10 relaxation, with the learned potential PET-MAD choosing the steps, 6 runs (77 atoms): 162 to 647 s each on 32 vCPUs (AMD EPYC, AMD EPYC 9755, Intel Xeon, Intel Xeon 6975P-C, Intel Xeon Platinum 8488C).", "rev-vdW-DF2 single point of a molecule in the DFT code, with a search for lower electronic states (5 atoms): 10 s on 8 vCPUs (AMD EPYC).", "RPBE single point of a molecule in the DFT code, with a search for lower electronic states (5 atoms): 5 s on 8 vCPUs (AMD EPYC).", "rev-vdW-DF2 single point, with a search for lower electronic states, 2 runs (72 atoms): 394 to 742 s each on 16 vCPUs (AMD EPYC, Intel Xeon).", "RPBE single point, with a search for lower electronic states, 2 runs (72 atoms): 418 to 437 s each on 16 vCPUs (AMD EPYC, Intel Xeon).", "rev-vdW-DF2 single points on 5 structures in the DFT code, with a search for lower electronic states (77 atoms): 1,863 s on 32 vCPUs (Intel Xeon).", "RPBE single points on 5 structures in the DFT code, with a search for lower electronic states (77 atoms): 3,341 s on 32 vCPUs (Intel Xeon).", "r²SCAN+rVV10 force constants by finite differences in the DFT code, 6 runs (77 atoms): 1,277 to 5,222 s each on 32 vCPUs (AMD EPYC, Intel Xeon, Intel Xeon 6975P-C).", "r²SCAN+rVV10 force constants by finite differences in the DFT code (5 atoms): 65 s on 8 vCPUs (AMD EPYC).", "r²SCAN+rVV10 force constants by finite differences in the DFT code, 4 runs (72 to 77 atoms): 219 to 5,596 s each on 16 vCPUs (AMD EPYC, AMD EPYC 9755, Intel Xeon, Intel Xeon Platinum 8375C).", "r²SCAN+rVV10 search for saddles and their ends in the DFT code, with the learned potential PET-MAD choosing the steps (77 atoms): 2,403 s on 16 vCPUs (AMD EPYC).", "rev-vdW-DF2 single points on 3 structures in the DFT code, with a search for lower electronic states (77 atoms): 1,386 s on 32 vCPUs (AMD EPYC 9755).", "RPBE single points on 3 structures in the DFT code, with a search for lower electronic states (77 atoms): 1,283 s on 32 vCPUs (AMD EPYC 9755)."]}